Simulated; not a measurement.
{"series": "The ions of Fe(CO)L (L neutral), in the gas", "what_changes": "the ligand L", "about": "These values are gathered from the members' own records, and the series may have further members that aren't given here. A pair of members is compared in the methods that have both. The methods disagree on it if two put it in opposite orders, each by more than any stated margin, and it's otherwise too close to tell if one is within that margin. Signs are counted likewise. A percentage is null where the mean size is within the margin. Agreement between methods doesn't show that they're right.", "quantities": [{"quantity": "the vertical ionisation energy, in eV", "methods_and_checks": ["Single points in PySCF, in a triple-zeta basis with diffuse functions (quadruple zeta for CCSD(T)), on ωB97X-D3(BJ) structures, with a shared spin–orbit shift and, unless the value is vertical, zero-point energy. A member may never have been made. The check that follows covers only the members that are marked as within it. On 24 measured vertical ionisation energies of transition metals' compounds (d⁰ and d¹⁰ halides and oxides, metallocenes and two carbonyls), ωB97M-V is off by a mean of 0.22 eV (2.3%), which passes the limit of 5% that was set beforehand, as do its trends."], "members": [{"member": "Fe(C4H6)(CO) (L = C4H6, butadiene)", "note": "In the reference determinant of B2GP-PLYP-D3(BJ), Fe(C4H6)(CO)⁺ at the neutral's structure is a mixture of spins (⟨S²⟩ is 4.19, against 3.75 for a pure quartet), which makes B2GP-PLYP-D3(BJ) less sure. In ωB97M-V, Fe(C4H6)(CO) is a mixture of spins (⟨S²⟩ is 2.20, against 2.00 for a pure triplet), and no energy is corrected for that.", "ωB97M-V": 7.0, "PBE0-D3(BJ)": 7.09, "r²SCAN-D4": 7.33, "B2GP-PLYP-D3(BJ)": 7.39, "CCSD(T)": 7.19}, {"member": "Fe(CO)2 (L = CO, carbonyl)", "note": "CCSD(T) is unsure, since its triples move it by 0.60 eV for this value. In the reference determinant of CCSD(T), Fe(CO)2 is a mixture of spins (⟨S²⟩ is 2.26, against 2.00 for a pure triplet), which makes CCSD(T) and B2GP-PLYP-D3(BJ) less sure.", "ωB97M-V": 6.58, "PBE0-D3(BJ)": 6.55, "r²SCAN-D4": 6.66, "B2GP-PLYP-D3(BJ)": 6.94, "CCSD(T)": 6.75}, {"member": "Fe(CO)(NO) (L = NO, nitrosyl)", "note": "In ωB97M-V, Fe(CO)(NO)⁺ at the neutral's structure is a mixture of spins (⟨S²⟩ is 2.89, against 2.00 for a pure triplet), and no energy is corrected for that. In B2GP-PLYP-D3(BJ), Fe(CO)(NO)⁺ at the neutral's structure slid away from the electronic state that it started in. Its own record has more doubts.", "ωB97M-V": 7.54, "PBE0-D3(BJ)": 7.61, "r²SCAN-D4": 7.75, "B2GP-PLYP-D3(BJ)": 7.47, "CCSD(T)": 7.48}], "agreement": {"margin": 0.05, "all methods": {"on_each_member's_sign": {"agree": 3, "disagree": 0}, "on_each_pair's_order": {"agree": 3, "disagree": 0}}, "PBE0-D3(BJ) against ωB97M-V": {"on_each_member's_sign": {"agree": 3, "disagree": 0}, "on_each_pair's_order": {"agree": 3, "disagree": 0}, "mean_difference": 0.0433, "mean_absolute_difference_as_percent_of_the_mean_size": 0.9, "mean_absolute_difference_in_changes_between_members_as_percent_of_their_mean_size": 12.5}, "r²SCAN-D4 against ωB97M-V": {"on_each_member's_sign": {"agree": 3, "disagree": 0}, "on_each_pair's_order": {"agree": 3, "disagree": 0}, "mean_difference": 0.207, "mean_absolute_difference_as_percent_of_the_mean_size": 2.9, "mean_absolute_difference_in_changes_between_members_as_percent_of_their_mean_size": 26.0}, "B2GP-PLYP-D3(BJ) against ωB97M-V": {"on_each_member's_sign": {"agree": 3, "disagree": 0}, "on_each_pair's_order": {"agree": 3, "disagree": 0}, "mean_difference": 0.227, "mean_absolute_difference_as_percent_of_the_mean_size": 3.9, "mean_absolute_difference_in_changes_between_members_as_percent_of_their_mean_size": 47.9}, "CCSD(T) against ωB97M-V": {"on_each_member's_sign": {"agree": 3, "disagree": 0}, "on_each_pair's_order": {"agree": 3, "disagree": 0}, "mean_difference": 0.1, "mean_absolute_difference_as_percent_of_the_mean_size": 2.0, "mean_absolute_difference_in_changes_between_members_as_percent_of_their_mean_size": 26.0}}}, {"quantity": "the adiabatic ionisation energy, in eV", "methods_and_checks": ["Single points in PySCF, in a triple-zeta basis with diffuse functions (quadruple zeta for CCSD(T)), on ωB97X-D3(BJ) structures, with a shared spin–orbit shift and, unless the value is vertical, zero-point energy. A member may never have been made. Each ion has the lowest form that any start reached. Other isomers weren't searched for, and may lie lower. The check that follows covers only the members that are marked as within it. On 23 measured adiabatic ionisation energies of transition metals' compounds (small oxides, carbonyls, Cp compounds and three monofluorides), ωB97M-V is off by a mean of 0.22 eV (2.9%), which passes the limit of 5% that was set beforehand, as do its trends."], "members": [{"member": "Fe(C4H6)(CO) (L = C4H6, butadiene)", "note": "ωB97M-V is 0.37 eV from CCSD(T) for this value, so the main value is unsure. In ωB97M-V, Fe(C4H6)(CO) is a mixture of spins (⟨S²⟩ is 2.20, against 2.00 for a pure triplet), and no energy is corrected for that.", "ωB97M-V": 6.39, "PBE0-D3(BJ)": 6.56, "r²SCAN-D4": 6.93, "B2GP-PLYP-D3(BJ)": 6.57, "CCSD(T)": 6.76}, {"member": "Fe(CO)2 (L = CO, carbonyl)", "note": "It's within the check. ωB97M-V is 0.37 eV from CCSD(T) for this value, so the main value is unsure. CCSD(T) is unsure, since its triples move it by 0.73 eV for this value. Its own record has more doubts.", "ωB97M-V": 6.28, "PBE0-D3(BJ)": 6.41, "r²SCAN-D4": 6.64, "B2GP-PLYP-D3(BJ)": 6.83, "CCSD(T)": 6.65}, {"member": "Fe(CO)(NO) (L = NO, nitrosyl)", "note": "The methods disagree on the spin of Fe(CO)(NO)⁺: the quintet is lower in B2GP-PLYP-D3(BJ), by up to 0.29 eV. The relaxed Fe(CO)(NO)⁺ is taken as the triplet in every method. In ωB97M-V, Fe(CO)(NO) is a mixture of spins (⟨S²⟩ is 2.26, against 0.75 for a pure doublet), and no energy is corrected for that. Its own record has more doubts.", "ωB97M-V": 7.12, "PBE0-D3(BJ)": 7.27, "r²SCAN-D4": 7.57, "B2GP-PLYP-D3(BJ)": 7.09, "CCSD(T)": 7.2}], "agreement": {"margin": 0.05, "all methods": {"on_each_member's_sign": {"agree": 3, "disagree": 0}, "on_each_pair's_order": {"agree": 2, "disagree": 1}}, "PBE0-D3(BJ) against ωB97M-V": {"on_each_member's_sign": {"agree": 3, "disagree": 0}, "on_each_pair's_order": {"agree": 3, "disagree": 0}, "mean_difference": 0.15, "mean_absolute_difference_as_percent_of_the_mean_size": 2.3, "mean_absolute_difference_in_changes_between_members_as_percent_of_their_mean_size": 4.8}, "r²SCAN-D4 against ωB97M-V": {"on_each_member's_sign": {"agree": 3, "disagree": 0}, "on_each_pair's_order": {"agree": 3, "disagree": 0}, "mean_difference": 0.45, "mean_absolute_difference_as_percent_of_the_mean_size": 6.8, "mean_absolute_difference_in_changes_between_members_as_percent_of_their_mean_size": 21.4}, "B2GP-PLYP-D3(BJ) against ωB97M-V": {"on_each_member's_sign": {"agree": 3, "disagree": 0}, "on_each_pair's_order": {"agree": 2, "disagree": 1}, "mean_difference": 0.233, "mean_absolute_difference_as_percent_of_the_mean_size": 3.8, "mean_absolute_difference_in_changes_between_members_as_percent_of_their_mean_size": 69.0}, "CCSD(T) against ωB97M-V": {"on_each_member's_sign": {"agree": 3, "disagree": 0}, "on_each_pair's_order": {"agree": 3, "disagree": 0}, "mean_difference": 0.273, "mean_absolute_difference_as_percent_of_the_mean_size": 4.1, "mean_absolute_difference_in_changes_between_members_as_percent_of_their_mean_size": 34.5}}}, {"quantity": "the adiabatic electron affinity, in eV", "methods_and_checks": ["Single points in PySCF, in a triple-zeta basis with diffuse functions (quadruple zeta for CCSD(T)), on ωB97X-D3(BJ) structures, with a shared spin–orbit shift and, unless the value is vertical, zero-point energy. A member may never have been made. Each ion has the lowest form that any start reached. Other isomers weren't searched for, and may lie lower. The check that follows covers only the members that are marked as within it. On 36 measured adiabatic electron affinities of transition metals' compounds (mostly oxides and carbonyls, with only two halides), ωB97M-V is off by a mean of 0.20 eV (9.8%), which passes the limit of 12% that was set beforehand, as do its trends."], "members": [{"member": "Fe(C4H6)(CO) (L = C4H6, butadiene)", "note": "The double hybrid lies 0.64 eV outside the other functionals' range for this value. Either side may be wrong, as where one determinant describes a species badly. In ωB97M-V, Fe(C4H6)(CO) is a mixture of spins (⟨S²⟩ is 2.20, against 2.00 for a pure triplet), and no energy is corrected for that. Its own record has more doubts.", "ωB97M-V": 0.77, "PBE0-D3(BJ)": 0.89, "r²SCAN-D4": 0.97, "B2GP-PLYP-D3(BJ)": 0.13, "CCSD(T)": 0.86}, {"member": "Fe(CO)2 (L = CO, carbonyl)", "note": "The methods disagree on the spin of Fe(CO)2⁻: the quartet is lower in r²SCAN-D4, by up to 0.31 eV. The relaxed Fe(CO)2⁻ is taken as the doublet in every method. The double hybrid lies 0.72 eV outside the other functionals' range for this value. Either side may be wrong, as where one determinant describes a species badly. Its own record has more doubts.", "ωB97M-V": 0.87, "PBE0-D3(BJ)": 1.03, "B2GP-PLYP-D3(BJ)": 0.15, "CCSD(T)": 0.84}, {"member": "Fe(CO)(NO) (L = NO, nitrosyl)", "note": "In ωB97M-V, Fe(CO)(NO) is a mixture of spins (⟨S²⟩ is 2.26, against 0.75 for a pure doublet), and no energy is corrected for that. In ωB97M-V, Fe(CO)(NO)⁻ is a mixture of spins (⟨S²⟩ is 2.52, against 0.00 for a pure singlet), and no energy is corrected for that.", "r²SCAN-D4": 1.05, "B2GP-PLYP-D3(BJ)": 1.56, "CCSD(T)": 1.32}]}, {"quantity": "the peak of the total cross section for ionisation by electrons, in Å²", "methods_and_checks": ["The binary-encounter-Bethe (BEB) model, on PySCF's Hartree–Fock orbitals with its threshold moved to DFT's ionisation energy, or on G₀W₀'s levels from ωB97X-D3(BJ). Both have core potentials beyond Ne. On 1 measured peak cross section of a transition metal's compound, BEB on Hartree–Fock's levels is off by 0.30 Å² (2.0%), but that is too few to judge."], "members": [{"member": "Fe(C4H6)(CO) (L = C4H6, butadiene)", "note": "In ωB97M-V, Fe(C4H6)(CO) is a mixture of spins (⟨S²⟩ is 2.20, against 2.00 for a pure triplet), and no energy is corrected for that.", "BEB on Hartree–Fock's levels": 14.8, "BEB on G₀W₀'s levels": 18.1}, {"member": "Fe(CO)2 (L = CO, carbonyl)", "note": "In the reference determinant of CCSD(T), Fe(CO)2 is a mixture of spins (⟨S²⟩ is 2.26, against 2.00 for a pure triplet), which makes CCSD(T) and B2GP-PLYP-D3(BJ) less sure.", "BEB on Hartree–Fock's levels": 8.49, "BEB on G₀W₀'s levels": 10.9}, {"member": "Fe(CO)(NO) (L = NO, nitrosyl)", "note": "In ωB97M-V, Fe(CO)(NO) is a mixture of spins (⟨S²⟩ is 2.26, against 0.75 for a pure doublet), and no energy is corrected for that.", "BEB on Hartree–Fock's levels": 8.51, "BEB on G₀W₀'s levels": 10.7}], "agreement": {"BEB on G₀W₀'s levels against BEB on Hartree–Fock's levels": {"on_each_member's_sign": {"agree": 3, "disagree": 0}, "on_each_pair's_order": {"agree": 2, "disagree": 1}, "mean_difference": 2.63, "mean_absolute_difference_as_percent_of_the_mean_size": 24.8, "mean_absolute_difference_in_changes_between_members_as_percent_of_their_mean_size": 17.6}}}, {"quantity": "the mean static electronic polarisability, in Å³", "methods_and_checks": ["ωB97M-V without its VV10 term, in PySCF, with all electrons in x2c-TZVPPall and diffuse functions. The polarisability is the electronic part alone, from the dipole in small static fields. The check that follows covers only the members that are marked as within it. On 16 measured polarisabilities (of hydrides, halides, three metallocenes and OsO4), ωB97M-V is off by a mean of 0.31 Å³ (3.6%), which passes the limit of 6% that was set beforehand, as do its trends."], "members": [{"member": "Fe(C4H6)(CO) (L = C4H6, butadiene)", "note": "In ωB97M-V, Fe(C4H6)(CO) is a mixture of spins (⟨S²⟩ is 2.20, against 2.00 for a pure triplet), and no energy is corrected for that.", "ωB97M-V": 14.2}, {"member": "Fe(CO)2 (L = CO, carbonyl)", "note": "In the reference determinant of CCSD(T), Fe(CO)2 is a mixture of spins (⟨S²⟩ is 2.26, against 2.00 for a pure triplet), which makes CCSD(T) and B2GP-PLYP-D3(BJ) less sure.", "ωB97M-V": 13.8}, {"member": "Fe(CO)(NO) (L = NO, nitrosyl)", "note": "In ωB97M-V, Fe(CO)(NO) is a mixture of spins (⟨S²⟩ is 2.26, against 0.75 for a pure doublet), and no energy is corrected for that.", "ωB97M-V": 10.3}]}]}